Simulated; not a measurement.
{"formula": "Sr3Ir4Si4", "space_group": "I-43m", "property": "optical response and colour of a metal", "method": {"name": "r²SCAN", "program": "dft", "known_error": "In our tests on 21 metals, its reflectance near 633 nm missed the measured one by 4 percentage points in the median, but by 19 to 28 in copper, TiN and AuAl₂, and in an earlier test by 38 in VN."}, "notes": ["The spectrum is that of independent particles, without local fields or spin–orbit coupling. The free electrons' damping isn't calculated, but taken as 0.1 eV. The transitions between bands are smeared by 0.1 eV, and their lifetimes, which would smooth peaks and dips, are left out.", "A reflectance is a flat surface's at normal incidence, and the colour is that of its mirror reflection in daylight. They and ε are means over polarisations. The film is free-standing and has that mean ε, and the sunlight is AM1.5G. The sphere is far smaller than the wavelength, and a value for a range is a mean over photon energy. The dip is the lowest clear local minimum from 390 to 750 nm, and its place is only rough.", "The lowest plasmon is taken as the first energy at which ε₁ rises through zero with an ε₂ under 2, or under 5 if that zero is sharp. The strongest peak of energy loss can lie far higher. Over 8 eV ε₁ often grazes zero, so the plasmon can be many eV wide, and another zero could have counted. Its energy hasn't been tested against measurement."], "structure": {"cell": {"a": 7.562}, "sites": [["Sr", "6b", 0, 0.5, 0.5], ["Ir", "8c", 0.1376, 0.1376, 0.1376], ["Si", "8c", 0.3166, 0.3166, 0.3166]], "relaxed_in": "r²SCAN", "starting_structure": "a calculated one, made by putting other elements into a structure from the Materials Project or the Crystallography Open Database and relaxing it with the learned potential PET-OMat"}, "values": {"unscreened_plasma_energy_of_free_electrons_eV": 2.22, "lowest_plasmon_eV": 16.38, "interband_onset_eV": null, "reflectance_percent": {"450 nm": 32, "550 nm": 37, "633 nm": 39, "650 nm": 39}, "permittivity_at_633_nm": {"ε1": 2.2, "ε2": 10}, "dip_in_reflectance": {"wavelength_nm": 420, "reflectance_percent": 30}, "interband_ε2": {"0.5 eV": 87, "0.75 eV": 30, "1 eV": 18, "1.25 eV": 24, "1.5 eV": 17, "2 eV": 10, "3 eV": 7.3, "5 eV": 9.3}, "colour_CIELAB": {"L*": 68, "a*": -2, "b*": 7, "C*": 8}, "sunlight_absorbed_by_an_opaque_piece_percent": 52, "daylight_through_a_10_nm_film_percent": 40, "absorption_of_a_small_sphere_in_water_um2_per_um3": {"400 to 700 nm": 19, "700 to 1350 nm": 8.4}, "mean_interband_ε2_from_800_to_2500_nm": 29}, "ground_state": {"method": "r²SCAN", "program": "dft", "energy_above_hull_meV_per_atom": 13, "magnetic_order": "none"}, "notes_on_the_results": {"notes": ["The mean ε₁ first rises through zero at 0.21 eV, but with an ε₂ of 137 that is too damped to count as a plasmon. The lowest zero that is sharp, or has little loss, is the plasmon at 16.38 eV.", "Up to 8 eV, the mean ε₂ of the transitions between bands has local peaks of 26 at 1.3 eV, 10 at 3.5 eV and 11 at 4.8 eV. It is already over 1 at 0.3 eV, the lowest energy that is looked at, so no onset is given. A clear window, in which it stays under 1 just above the plasmon, is looked for only where the plasmon lies under 5 eV.", "Between 0.5 and 5 eV, a small sphere of it in water absorbs with its most prominent peak at 4.16 eV, where its cross-section for each volume is 37 μm² per μm³ and ε is 2.4 + 7.4i. By 5 eV that cross-section has risen further, to 50. The sphere's plasmon needs ε₁ near −3.5 and a small ε₂."]}, "run_times": {"this_property": ["r²SCAN single point with independent-particle optics (11 atoms, 7×7×7 k-mesh, 156 bands, k·p interpolation between the k-points): 74 s on 4 vCPUs (AMD EPYC)."]}}